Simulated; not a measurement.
{"formula": "Rb3NaTh2Te6", "space_group": "C2/m", "property": "Bader charges", "method": {"name": "r²SCAN+rVV10, with Bader's analysis of the density", "program": "our DFT code", "known_error": "In our tests on over 100 crystals, our DFT code's and VASP's mean charges of an element differed by 0.01 e in the median, and by about 0.3 e at most, in perchlorates, where our DFT code's match a calculation with all the electrons."}, "notes": ["A Bader charge is not an oxidation state: in a salt it's usually smaller, and in an alloy it also counts how the atoms share the space.", "Our own script averages the atoms' charges, and gives any maximum of the density on a bond between two like atoms of a non-metal or metalloid to those atoms.", "The values leave out spin–orbit coupling.", "The remaining notes are on the crystal's structure and ground state.", "The gap in r²SCAN+rVV10 is typically 20 to 30% too narrow, by our tests."], "structure": {"cell": {"a": 21.565, "b": 4.638, "c": 9.966, "beta": 108.61}, "sites": [["Rb", "2a", 0, 0, 0], ["Rb", "4i", 0.3425, 0, 0.672], ["Na", "2c", 0, 0, 0.5], ["Th", "4i", 0.3391, 0, 0.1783], ["Te", "4i", 0.1679, 0, 0.6163], ["Te", "4i", 0.1787, 0, 0.0543], ["Te", "4i", 0.4843, 0, 0.2615]], "relaxed_in": "r²SCAN+rVV10", "starting_structure": "a calculated one from the Alexandria database"}, "values": {"mean_charges_e": {"Rb": 0.78, "Na": 0.86, "Th": 2.06, "Te": -1.22}, "mean_basin_volumes_Å3": {"Rb": 30.2, "Na": 10.7, "Th": 24.6, "Te": 53.6}}, "ground_state": {"method": "r²SCAN+rVV10", "program": "our DFT code", "energy_above_hull_meV_per_atom": 25, "magnetic_order": "none"}, "run_times": {"this_property": ["Our DFT code, r²SCAN+rVV10 single point with Bader charges (12 atoms, 96 k-points): 10 s on 16 vCPUs (AMD EPYC)."]}}